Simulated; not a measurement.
{"formula": "TlBiW2O8", "space_group": "C2/c", "property": "band gap", "method": {"name": "HSE06, without phonons or spin–orbit coupling, but for the values that name the coupling", "program": "dft", "known_error": "In our tests on 25 oxides of early transition metals to which it gave 2 to 4 eV, HSE06 missed the measured gap, mostly an edge of absorption, by 0.4 eV on average, and was usually too wide."}, "notes": ["HSE06's band edges were sought on its k-mesh, at points where the ground state's bands lie at or near their edges, and where its own levels pointed to a narrower gap. So a place that symmetry doesn't fix is usually taken from those bands, and is only rough.", "The change that spin–orbit coupling makes to the gap is from HSE06 made self-consistent with it.", "Coordinates of k are in the reciprocal axes of the conventional cell."], "structure": {"cell": {"a": 10.852, "b": 10.708, "c": 7.619, "beta": 130.9}, "sites": [["Tl", "4e", 0, 0.2087, 0.25], ["Bi", "4e", 0, 0.7779, 0.25], ["W", "8f", 0.194, 0.4993, 0.7315], ["O", "8f", 0.0218, 0.3948, 0.9737], ["O", "8f", 0.1317, 0.0803, 0.6904], ["O", "8f", 0.1889, 0.4323, 0.4404], ["O", "8f", 0.2256, 0.1545, 0.1348]], "relaxed_in": "r²SCAN", "starting_structure": "a calculated one from the Materials Project"}, "values": {"band_gap_eV": 3.79, "gap_type": "indirect", "valence_top_at": "near k = (0, 0.52, 0)", "conduction_bottom_at": "zone-boundary point k = (0.5, 0.5, 0)", "least_direct_gap_eV": 3.85, "least_direct_gap_at": "zone-boundary point k = (0.5, 0.5, 0)", "band_gap_with_spin_orbit_eV": 3.56, "least_direct_gap_with_spin_orbit_eV": 3.61}, "ground_state": {"method": "r²SCAN", "program": "dft", "energy_above_hull_meV_per_atom": 0, "band_gap_eV": 3.02, "band_gap_with_spin_orbit_eV": 2.82, "magnetic_order": "none"}, "run_times": {"this_property": ["HSE06 single point with band energies, 2 runs (24 atoms, 16 k-points): 13 s (bands at 3 k-points) and 23 s (bands at 1 k-point) on 16 vCPUs.", "HSE06+SOC single point with band energies (24 atoms, 16 k-points, bands at 1 k-point): 88 s on 32 vCPUs (Intel Xeon).", "Together these used 57 vCPU-minutes."]}}